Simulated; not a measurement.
{"formula": "Hf2ZrBi", "space_group": "P2_1/m", "property": "plasma frequency and Fermi velocity", "method": {"name": "r²SCAN", "program": "The DFT code and BoltzTraP2 26.3.1", "known_error": "In our tests on 28 metals, its plasma frequencies missed the measured ones by 13% in the median and were mostly too high, most of all in the magnets Fe and FeSn, at 1.7 and 2.6 times the measured."}, "notes": ["BoltzTraP2 interpolated the bands from 826 irreducible k-points. The sums over the Fermi surface are at 300 K, without spin–orbit coupling. The plasma frequency is Drude's, unscreened. All electrons are taken to have one mean free path λ, which isn't calculated. Correlations that make electrons heavier are left out."], "values": {"plasma_frequency_eV": 3.12, "rms_fermi_velocity_1e5_m_per_s": 3.24, "resistivity_times_mean_free_path_1e-16_ohm_m2": 17.5, "lowest_plasma_frequency_eV": 2.07, "highest_plasma_frequency_eV": 3.73, "resistivity_times_mean_free_path_along_best_axis_1e-16_ohm_m2": 12.8, "resistivity_times_mean_free_path_along_worst_axis_1e-16_ohm_m2": 33.5}, "structure": {"cell": {"a": 4.312, "b": 4.204, "c": 10.492, "beta": 98.91}, "sites": [["Hf", "2e", 0.0407, 0.25, 0.1083], ["Hf", "2e", 0.458, 0.25, 0.8933], ["Zr", "2e", 0.8611, 0.25, 0.612], ["Bi", "2e", 0.624, 0.25, 0.3293]], "relaxed_in": "r²SCAN", "starting_structure": "a calculated one from the Alexandria database"}, "ground_state": {"method": "r²SCAN", "program": "dft", "energy_above_hull_meV_per_atom": 0, "magnetic_order": "none"}, "notes_on_the_results": {"notes": ["The plasma frequency is 3.73 eV along b, 3.32 at 5° from a and 2.07 at 5° from the normal to the ab plane, with a root mean square of 3.12. On their own k-mesh, these sums have 0.83 states per eV and atom at the Fermi level.", "The resistivity times λ is 12.8 × 10⁻¹⁶ Ω m² along b, 15.8 at 4° from a and 33.5 at 4° from the normal to the ab plane, with a harmonic mean of 17.5."]}, "run_times": {"this_property": ["r²SCAN single point with band energies, 5 runs (8 atoms, 240 k-points): from 7 s (bands at 126 k-points) to 49 s (bands at 826 k-points) on 16 vCPUs (AMD EPYC), summing to 2.0 min.", "BoltzTraP2, band interpolation and Boltzmann transport, 3 runs (8 atoms): from 4 s (6 bands, 126 irreducible k-points) to 6 s (7 bands, 826 irreducible k-points) on 4 vCPUs (AMD EPYC), summing to 14 s.", "Together these used 33 vCPU-minutes."]}}